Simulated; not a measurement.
{"formula": "YCuSi", "space_group": "P6_3/mmc", "property": "core-level binding energy in X-ray photoemission", "of": {"line": "Si 2p3/2"}, "method": {"name": "HSE06 without the valence electrons' spin–orbit coupling, with a core electron lifted to the Fermi level on one atom in a supercell of 54 atoms, and the valence electrons relaxed (ΔSCF)", "program": "our DFT code", "known_error": "In our tests without moments, this calculation in HSE06 missed 25 measured lines of B to Ti by 0.45 eV on average, mostly on the low side."}, "notes": ["The energies are the calculation's own, with no measured line to set their scale. In the supercell, our DFT code's search for a lower state of the electrons was off. Satellites, vibrations and surfaces are left out."], "values": {"binding_energy_from_the_fermi_level_eV": 98.3, "counted_from": "the Fermi level"}, "structure": {"cell": {"a": 4.098, "c": 7.679}, "sites": [["Y", "2a", 0, 0, 0], ["Cu", "2c", "1/3", "2/3", 0.25], ["Si", "2d", "1/3", "2/3", 0.75]], "relaxed_in": "r²SCAN", "starting_structure": "a measured one from the Crystallography Open Database"}, "ground_state": {"method": "r²SCAN", "program": "our DFT code", "energy_above_hull_meV_per_atom": 0, "magnetic_order": "none"}, "notes_on_the_results": {"notes": ["The same calculation in plain r²SCAN gives 99.92 eV. Part of that difference is the core's own, and alike in all of the element's crystals.", "The remaining notes are on the crystal's structure and ground state.", "An estimate puts this formula's other structure higher. It rests on a stored DFT result in ABINIT's r²SCAN, shifted by a fit to the scale of our DFT code's r²SCAN. Only the shift depends on a structure that a learned potential relaxed."]}, "run_times": {"this_property": ["Our DFT code, HSE06 single point (6 atoms, 216 k-points): 4.3 min on 16 vCPUs (Intel Xeon).", "Our DFT code, HSE06 ΔSCF core-level binding energy from a ground state and a spin-polarised core-hole run (54 atoms, 24 k-points): 1.7 h on 32 vCPUs (Intel Xeon).", "Our DFT code, r²SCAN single point (6 atoms, 216 k-points): 10 s on 4 vCPUs (Intel Xeon).", "Our DFT code, r²SCAN ΔSCF core-level binding energy from a ground state and a spin-polarised core-hole run (54 atoms, 24 k-points): 2.4 min on 16 vCPUs (AMD EPYC).", "Together these used 57 vCPU-hours."]}}